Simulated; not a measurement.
{"formula": "Li2SrSiTe4", "space_group": "I-42m", "property": "effective masses", "method": {"name": "r²SCAN+rVV10 without spin–orbit coupling or phonons, as the bare bands' conductivity masses, averaged over each edge's carriers at 300 K", "program": "The DFT code and BoltzTraP2 26.3.1", "known_error": "In our tests against HSE06 with spin–orbit coupling, r²SCAN's mean masses were 8% off for the electrons of 12 semiconductors and 13% off for the holes of nine, which were mostly too light."}, "notes": ["A carrier's mass is the harmonic mean over directions.", "The distance to the next band is the least at one k-point, among the states within 0.1 eV of the edge.", "Spin–orbit coupling on its heavy atoms can change the masses markedly.", "Coordinates of k are in the reciprocal axes of the conventional cell.", "The remaining notes are on the crystal's structure and ground state.", "Without spin–orbit coupling, a narrow gap in r²SCAN+rVV10 of a compound of Sb, Te, Hg or Tl can be too wide as well as too narrow."], "values": {"electron_mass_mₑ": 0.34, "electron_masses_by_direction_mₑ": {"in the ab plane": 0.36, "along c": 0.3}, "electron_density_of_states_mass_mₑ": 0.33, "effective_density_of_conduction_states_at_300_K_per_cm3": 4.8e+18, "conduction_bottom_at": "zone-boundary point k = (0, 0, 1)", "distance_to_the_next_conduction_band_eV": 2.25, "hole_mass_mₑ": 0.5, "hole_masses_by_direction_mₑ": {"in the ab plane": 0.41, "along c": 0.9}, "hole_density_of_states_mass_mₑ": 0.51, "effective_density_of_valence_states_at_300_K_per_cm3": 9.2e+18, "valence_top_at": "zone-boundary point k = (0, 0, 1)", "distance_to_the_next_valence_band_eV": 0.45}, "structure": {"cell": {"a": 7.452, "c": 8.541}, "sites": [["Li", "4d", 0, 0.5, 0.25], ["Sr", "2a", 0, 0, 0], ["Si", "2b", 0, 0, 0.5], ["Te", "8i", 0.1967, 0.1967, 0.3342]], "relaxed_in": "r²SCAN+rVV10", "starting_structure": "a calculated one, made by putting other elements into a structure from the Materials Project or the Crystallography Open Database and relaxing it with the learned potential PET-OMat"}, "ground_state": {"method": "r²SCAN+rVV10", "program": "dft", "energy_above_hull_meV_per_atom": 0, "magnetic_order": "none"}, "run_times": {"this_property": ["r²SCAN+rVV10 single point with band energies, 4 runs (8 atoms, 5×5×5 k-mesh): from 18 s (bands at 30 k-points) to 42 s (bands at 39 k-points) on 4 vCPUs (Intel Xeon), summing to 1.8 min.", "r²SCAN+rVV10 single point with band energies, 2 runs (8 atoms, 5×5×5 k-mesh, bands at 320 k-points): 21 to 25 s each on 16 vCPUs (Intel Xeon).", "BoltzTraP2, band interpolation and Boltzmann transport (8 atoms, 2 bands, 145 irreducible k-points): 4 s on 4 vCPUs (AMD EPYC).", "Together these used 20 vCPU-minutes."]}}